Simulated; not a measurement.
{"formula": "Ba3Y2F12", "space_group": "P4/mbm", "property": "spin–orbit splittings at the band edges", "method": {"name": "r²SCAN with spin–orbit coupling", "program": "dft", "known_error": "In our tests on 11 semiconductors with no atom heavier than tellurium, r²SCAN's split-off energies were typically 5% under the measured ones (in Carrier and Wei, arXiv:cond-mat/0403409), while its gaps are usually too narrow, and its spin splittings have had only one test against measurement (Sakano et al., arXiv:1205.3005)."}, "notes": ["The bands, and so the gap, were made self-consistent with spin–orbit coupling, with no atom moved.", "The crystal has an inversion, which with time reversal keeps every level twofold, so no band's spins are split.", "The remaining notes are on the crystal's structure and ground state.", "The gap of a halide in r²SCAN is typically 25 to 35% too narrow, by our tests."], "values": {"r²SCAN_gap_without_the_coupling_eV": 8.03, "r²SCAN_gap_with_the_coupling_eV": 8.02, "valence_top_at": "Γ", "conduction_bottom_at": "Γ", "valence_spin_splitting_meV": 0, "valence_spin_splitting_coefficient_α_eV_Å": 0, "conduction_spin_splitting_meV": 0, "conduction_spin_splitting_coefficient_α_eV_Å": 0}, "structure": {"cell": {"a": 9.624, "c": 5.755}, "sites": [["Ba", "2a", 0, 0, 0], ["Ba", "4h", 0.1785, 0.6785, 0.5], ["Y", "4g", 0.3661, 0.8661, 0], ["F", "4f", 0, 0.5, 0.2332], ["F", "4g", 0.198, 0.698, 0], ["F", "16l", 0.0608, 0.2189, 0.2622]], "relaxed_in": "r²SCAN", "starting_structure": "a calculated one from the Materials Project"}, "ground_state": {"method": "r²SCAN", "program": "dft", "energy_above_hull_meV_per_atom": 30, "magnetic_order": "none"}, "notes_on_the_results": {"notes": ["Without the coupling, neither edge is a threefold level that lies clear of the other bands, so no split-off energy is given."]}, "run_times": {"this_property": ["r²SCAN+SOC single point with band energies (34 atoms, 16 k-points, with a search for the band edges over many further k-points): 43 s on 16 vCPUs (AMD EPYC)."]}}